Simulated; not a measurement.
{"formula": "RbLiCe2Se4", "space_group": "Cmcm", "property": "electric field gradients and quadrupole couplings", "method": {"name": "r²SCAN+rVV10", "program": "dft", "known_error": "In our tests on 74 crystals, none a known magnet or with a U, 83 quadrupole couplings lay typically 10% from the measured ones, but small ones can be far off, and in four salts with nearly degenerate d orbitals Fe's Mössbauer splittings were mostly 1.6 to 3 times too large."}, "notes": ["The gradients are for atoms at rest. Vzz is the tensor's principal value of largest size. A coupling is the size of eQVzz/h, for the isotope's tabulated quadrupole moment Q (Stone, IAEA, INDC(NDS)-0833, 2021). A site's number counts its element's sites in the structure's order.", "Spin–orbit coupling is left out, which can move the gradients at and beside Ce. In our tests it moved some heavy elements' by next to nothing, and Bi's in Bi₂Se₃ by over half.", "The gradients are those of the magnetic state, whose order, uneven filling of the orbitals or slight distortion can give a site a gradient or an asymmetry that the structure's symmetry forbids. Where it makes a site's atoms differ, the largest is given. An NQR line leaves out the hyperfine field of that order, which would split it.", "The remaining notes are on the crystal's structure and ground state.", "r²SCAN leaves the 4f electron of trivalent Ce at the Fermi level, which can make an insulator a metal. A partly filled 4f shell has several states in r²SCAN, and a calculation can end in one that is up to 0.1 eV per atom above the lowest.", "Beside the open 4f shell of trivalent Ce, Eu or Yb, the gap in r²SCAN+rVV10 usually opens at the 4f levels, and was 4 to 8 times too narrow in our tests on five oxides.", "r²SCAN+rVV10 can choose the wrong magnetic order, or give one to a crystal that really has none."], "caution": "Some of these results are doubtful; see the notes after them.", "values": {"sites": {"Rb": {"Vzz_1e21_V_per_m2": 1.29, "asymmetry": 0.83, "isotope": "87Rb", "quadrupole_coupling_size_MHz": 4.18, "highest_NQR_line_MHz": 2.32}, "Li": {"Vzz_1e21_V_per_m2": -0.06, "asymmetry": 0.17, "Vzz_axis": "along a", "isotope": "7Li", "quadrupole_coupling_size_MHz": 0.058, "highest_NQR_line_MHz": 0.029}, "Ce": {"Vzz_1e21_V_per_m2": null}, "Se1": {"Vzz_1e21_V_per_m2": 2.53, "asymmetry": 0.29}, "Se2": {"Vzz_1e21_V_per_m2": 1.31, "asymmetry": 0.52}, "Se3": {"Vzz_1e21_V_per_m2": 1.22, "asymmetry": 0.49}}}, "structure": {"cell": {"a": 4.351, "b": 14.469, "c": 14.871}, "sites": [["Rb", "4c", 0, 0.1079, 0.25], ["Li", "4c", 0, 0.8355, 0.25], ["Ce", "8f", 0, 0.3663, 0.0605], ["Se", "4a", 0, 0, 0], ["Se", "4c", 0, 0.425, 0.25], ["Se", "8f", 0, 0.2624, 0.6103]], "relaxed_in": "r²SCAN+rVV10", "starting_structure": "a calculated one from the Alexandria database"}, "ground_state": {"method": "r²SCAN+rVV10", "program": "dft", "energy_above_hull_meV_per_atom": 0, "magnetic_order": "antiferromagnetic"}, "notes_on_the_results": {"notes": ["In 10²¹ V/m², Vzz comes out as +2.55 (asymmetry 0.86) at Ce. That isn't given as a value, since the f shell may be partly filled, and this calculation can't be relied on for which of its orbitals are filled.", "Where the asymmetry is near 1, Vzz's sign and axis say little."]}, "run_times": {"this_property": ["r²SCAN+rVV10 single point with electric field gradients (16 atoms, 80 k-points, spin-polarised): 2.8 min on 16 vCPUs (Intel Xeon)."]}}